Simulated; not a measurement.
{"formula": "Gd4Zr3O12", "space_group": "P-1", "property": "band gap and magnetic moments under pressure", "method": {"name": "r²SCAN, from cells of slightly less and more volume with the shape and atoms relaxed, at 0 K", "program": "dft", "known_error": "In our tests of r²SCAN on nine mostly stiff crystals without moments, the gap's dE/d ln V was on average 1.0 eV from the measured one and its dE/dP 7 meV per GPa, though a soft crystal's error per GPa can be many times that, and those tests say nothing of a magnet's slopes."}, "notes": ["The remaining notes are on the crystal's structure and ground state.", "The gap in r²SCAN is typically 20 to 30% too narrow, by our tests.", "r²SCAN can choose the wrong magnetic order, or give one to a crystal that really has none."], "caution": "Some of these results are doubtful; see the notes after them.", "values": {"gap_slope_with_pressure_meV_per_GPa": null, "gap_slope_with_log_volume_eV": null, "least_direct_gap_slope_with_log_volume_eV": 0.91, "log_moment_slope_with_log_volume": 0.02, "hydrostatic_bulk_modulus_GPa": 164}, "structure": {"cell": {"a": 6.422, "b": 6.518, "c": 12.87, "alpha": 99.2, "beta": 99.13, "gamma": 99.34}, "sites": [["Gd", "2i", 0.1152, 0.1327, 0.4005], ["Gd", "2i", 0.1917, 0.3887, 0.6819], ["Gd", "2i", 0.206, 0.3897, 0.1811], ["Gd", "2i", 0.3567, 0.6973, 0.9489], ["Zr", "2i", 0.1075, 0.1424, 0.9049], ["Zr", "2i", 0.3524, 0.6711, 0.448], ["Zr", "2i", 0.4901, 0.9928, 0.7464], ["O", "2i", 0.0612, 0.8344, 0.9618], ["O", "2i", 0.0684, 0.4113, 0.8431], ["O", "2i", 0.0926, 0.8176, 0.462], ["O", "2i", 0.0965, 0.4367, 0.3434], ["O", "2i", 0.1804, 0.0554, 0.7185], ["O", "2i", 0.187, 0.0316, 0.2046], ["O", "2i", 0.313, 0.3994, 0.0261], ["O", "2i", 0.3297, 0.4224, 0.5325], ["O", "2i", 0.4194, 0.0733, 0.9043], ["O", "2i", 0.4289, 0.7017, 0.2962], ["O", "2i", 0.4284, 0.685, 0.7788], ["O", "2i", 0.479, 0.1168, 0.41]], "relaxed_in": "r²SCAN", "starting_structure": "a guess, made by putting other elements into another crystal's structure, and relaxing or resizing it with learned potentials"}, "ground_state": {"method": "r²SCAN", "program": "dft", "energy_above_hull_meV_per_atom": 11, "band_gap_eV": 4.38, "magnetic_order": "antiferromagnetic", "kind_of_order_is_decided_in_this_method": false}, "notes_on_the_results": {"notes": ["With 2% less and more volume (steps of 0.02 in ln V), and the shape and atoms relaxed, in the same magnetic order, the pressure changes by +3.47 and −3.11 GPa, which is a bulk modulus of 164 GPa. Each 1% of volume changes a by 0.24%, b by 0.36% and c by 0.40%, and the angles too.", "The r²SCAN gap changes by −13 meV when squeezed and by −3 meV when stretched. Those make no single slope, as the bottom of the conduction bands moves to another k-point when squeezed. The squeezed side alone gives a dE/d ln V of 0.66 eV and the stretched side −0.17, and neither counts as a result.", "The least direct gap changes by −16 meV when squeezed and by +20 meV when stretched, so its dE/d ln V is 0.91 eV and its dE/dP is −5.6 meV per GPa.", "The integral of the spin density's size, which is 1.48 μB per atom, changes by −0.04% when squeezed and by +0.04% when stretched, so d ln m/d ln V is 0.02.", "A slope of under 1 eV in the volume is within the method's error, so even its sign is unsure.", "The remaining notes are on the crystal's structure and ground state.", "The crystal lies 11 meV per atom above another structure of this formula, one built by analogy with a form of Y₄Zr₃O₁₂, in space group P-1 too but with its atoms arranged differently.", "The magnetic order is undecided, since the lowest states are too close to rank with confidence."]}, "run_times": {"this_property": ["r²SCAN relaxation in a fixed cell, 11 runs (38 atoms, 100 k-points, spin-polarised): from 4.0 min (3 steps) to 8.8 min (6 steps) on 16 vCPUs (AMD EPYC), summing to 78 min.", "r²SCAN single point with band energies, 3 runs (38 atoms, 100 k-points, spin-polarised): from 2.4 min (bands at 62 k-points) to 2.9 min (bands at 63 k-points) on 16 vCPUs (AMD EPYC), summing to 8.0 min.", "Together these used 23 vCPU-hours."]}}